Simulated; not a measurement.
{"formula": "WFe2Ni", "space_group": "P4/mmm", "property": "magnetic moments under pressure", "method": {"name": "r²SCAN, from cells of slightly less and more volume with the shape and atoms relaxed, at 0 K", "program": "dft", "known_error": "In our tests of r²SCAN on three strongly magnetic metals, the net moment's fall with pressure was within 12% of the measured one in two of them, but three times too small in YFe₂, and in 29 crystals whose d ln m/d ln V was 1 or more, another meta-GGA found no magnetic order in half, and typically differed by a factor of two in the rest."}, "notes": ["The values leave out spin–orbit coupling.", "The remaining notes are on the crystal's structure and ground state.", "r²SCAN puts the magnetic metals Cr, Fe and Co too low in energy beside many of their compounds, so one that has been made can seem unstable, most of all where that element is among its competing phases.", "r²SCAN can give a metal moments that are too large, or that the real one lacks, and can choose the wrong order."], "structure": {"cell": {"a": 3.6, "c": 3.66}, "sites": [["W", "1a", 0, 0, 0], ["Fe", "2e", 0, 0.5, 0.5], ["Ni", "1c", 0.5, 0.5, 0]], "relaxed_in": "r²SCAN", "starting_structure": "a calculated one from the Alexandria database"}, "values": {"log_moment_slope_with_log_volume": 2.55, "hydrostatic_bulk_modulus_GPa": 229}, "ground_state": {"method": "r²SCAN", "program": "dft", "energy_above_hull_meV_per_atom": 254, "magnetic_order": "ferrimagnetic"}, "notes_on_the_results": {"notes": ["With 2% less and more volume (steps of 0.02 in ln V), and the shape and atoms relaxed, in the same magnetic order, the pressure changes by +4.83 and −4.34 GPa, which is a bulk modulus of 229 GPa. Each 1% of volume changes a by 0.25% and c by 0.49%.", "The integral of the spin density's size, which is 1.23 μB per atom, changes by −5.07% when squeezed and by +5.12% when stretched, so d ln m/d ln V is 2.55. The net moment changes by −0.030 and +0.036 μB per formula unit."]}, "run_times": {"this_property": ["r²SCAN relaxation in a fixed cell, 7 runs (4 atoms, 4,212 k-points, spin-polarised, 1 step): 14 to 31 s each on 16 vCPUs (Intel Xeon), summing to 2.2 min."]}}